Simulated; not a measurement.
{"formula": "Ba2ZnSb2", "space_group": "Ibam", "property": "surface energy and band edges", "of": {"face": "(0 1 0)", "termination": "Ba, with Sb at 0.37 Å beneath it as cut"}, "method": {"name": "r²SCAN+rVV10 on a slab, with HSE06 for the band edges that are marked so", "program": "dft", "known_error": "In our tests on ten faces, ionisation energies were on average 0.4 eV off in HSE06 and 0.8 in r²SCAN, and up to 1.1 and 1.7 too low (MgO), and seven faces' affinities 0.3 and 0.4 eV off on average, and up to 0.9 and 1.2; the surface energy is untested."}, "notes": ["The cut breaks 8.0 Ba–Sb (3.58 Å) bonds per nm², for the two new faces together.", "The slab is bare and stoichiometric. A learned potential (PET-OMat) chose its cut and starting positions, from which r²SCAN+rVV10 relaxed it, with its middle held. A reconstruction may have been missed.", "The remaining notes are on the crystal's structure and ground state.", "Without spin–orbit coupling, a narrow gap in r²SCAN+rVV10 of a compound of Sb, Te, Hg or Tl can be too wide as well as too narrow.", "With spin–orbit coupling a gap in r²SCAN+rVV10 is usually too narrow, so it needn't be nearer the real one than the gap without."], "structure": {"cell": {"a": 7.197, "b": 14.161, "c": 6.966}, "sites": [["Ba", "8j", 0.2038, 0.3632, 0], ["Zn", "4a", 0, 0, 0.25], ["Sb", "8j", 0.2054, 0.1104, 0]], "relaxed_in": "r²SCAN+rVV10", "starting_structure": "a measured one from the Crystallography Open Database", "slab": {"atoms": 30, "thickness_A": 21.2, "surface_cell": {"a": 6.97, "b": 7.2, "gamma": 90.0}}}, "values": {"surface_energy_J_per_m2": 0.42, "ionisation_energy_eV": 3.03, "electron_affinity_eV": 2.47, "ionisation_energy_hse06_eV": 3.1, "electron_affinity_hse06_eV": 2.3, "gap_at_face_eV": 0.56, "tensile_surface_stress_averaged_over_directions_N_per_m": 0.5, "outer_atoms_move_out_from_slab_middle_A": {"Ba": -0.05}}, "ground_state": {"method": "r²SCAN+rVV10", "program": "dft", "energy_above_hull_meV_per_atom": 0, "magnetic_order": "none"}, "notes_on_the_results": {"notes": ["The values leave out spin–orbit coupling, which takes the crystal's gap from 0.56 to 0.36 eV, and can move both band edges."]}, "run_times": {"this_property": ["The learned potential PET-OMat, first guess at the structure, which DFT may not use (10 atoms): 9 s on 4 vCPUs (AMD EPYC).", "The learned potential PET-OMat, screening and relaxations of candidate slabs, 3 runs (at most 128 atoms): from 21 s (1 face) to 2.9 min (14 faces) on 16 vCPUs, summing to 3.8 min.", "r²SCAN+rVV10 relaxation in a fixed cell (20 atoms, 16 k-points, cell with vacuum, 5 steps): 46 s on 4 vCPUs (AMD EPYC).", "r²SCAN+rVV10 relaxation in a fixed cell, 5 runs (cell with vacuum): from 23 s (20 atoms, 16 k-points, 4 steps) to 83 s (50 atoms, 8 k-points, 4 steps) on 16 vCPUs (AMD EPYC), summing to 3.3 min.", "r²SCAN+rVV10 single point, 6 runs: from 15 s (10 atoms, 100 k-points) to 33 s (20 atoms, 9 k-points, cell with vacuum) on 4 vCPUs, summing to 2.6 min.", "r²SCAN+rVV10 single point, 6 runs (cell with vacuum): from 14 s (20 atoms, 25 k-points) to 47 s (50 atoms, 15 k-points) on 16 vCPUs (AMD EPYC), summing to 2.2 min.", "r²SCAN+rVV10 single point with band energies, 3 runs (cell with vacuum): from 34 s (30 atoms, 20 k-points, bands at 16 k-points) to 99 s (50 atoms, 15 k-points, bands at 15 k-points) on 16 vCPUs (AMD EPYC), summing to 2.8 min.", "r²SCAN+rVV10 single point with band energies (10 atoms, 48 k-points, bands at 1 k-point): 14 s on 4 vCPUs (AMD EPYC).", "HSE06 single point with band energies (10 atoms, 48 k-points, bands at 2 k-points): 34 s on 16 vCPUs (AMD EPYC).", "HSE06 single point, 3 runs (9 k-points, cell with vacuum): from 5.5 min (20 atoms) to 2.5 h (30 atoms) on 16 vCPUs (AMD EPYC), summing to 2.8 h.", "Together these used 48 vCPU-hours.", "These runs were for 3 cuts of its faces together."]}}